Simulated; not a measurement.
{"formula": "GaN", "space_group": "P6_3mc", "property": "a dopant's or impurity's charge states, levels and formation energy", "of": {"defect": "O on N's site"}, "series": ["Guests on N's site in GaN (P6_3mc)", "O on N's site in different crystals"], "results": {"r²SCAN": {"method": {"name": "r²SCAN supercell at one k-point, searched from several starting structures in PBEsol, corrected for its size, and set against HSE06's band edges, with the energies of the states that are stable or nearly so from a larger supercell of 140 atoms", "program": "VASP 6.6.1 for the supercells and the alignment of the band edges, and our DFT code for the host's permittivities, gap in HSE06 and competing phases, with our own scripts for the search, the relaxations and the size correction", "known_error": "As it's run here, 16 levels of single donors were 0.12 eV from measured ones on average, or 39% of their mean depth. It gave no value for 4 more, which may be the harder ones. The tests of the method as it's run here weren't blind: the calculation, and our rules for which values count, were refined after results on those cases had been seen, though nothing was fitted to them. With earlier builds and no larger supercell, a blind test missed our pass mark on 20 donors, whose depths were 0.15 eV from measured ones on average (75% of the mean depth). Formation energies were checked only for 8 interstitial 3d metals in Si, and were 0.43 eV (16%) from measured ones on average, and mostly too low.", "formation_energies": "They are VASP's, all lowered by 0.06 eV, which is our DFT code's difference from it on single points at a charge of +1, each with its own elements. That is because VASP's PAW files here are lighter."}, "values": {"host_band_gap_in_HSE06_eV": 3.21, "stable_charges": [1, 0], "transition_levels": [{"charges": "+1/0", "rests_on": "a hydrogen-like model with r²SCAN's band mass", "above_valence_band_eV": 3.19, "below_conduction_band_eV": 0.03, "kind": "shallow donor"}], "formation_energy_with_fermi_level_at_valence_band_top_eV": {"+1": -1.86, "0": 1.33}, "formation_energy_with_fermi_level_in_mid_gap_eV": -0.25, "growth_for_these_energies": {"favours_the_defect": "most", "chemical_potentials_from_elements_at_0_K_eV": {"O": -3.37, "N": -1.13}, "in_equilibrium_with": ["solid GaO from our own calculations"]}}, "bader_charges": {"method": "Bader's partition of r²SCAN's density in our DFT code, on VASP's structures and spins, in units of e. They are usually much smaller than formal charges.", "by_the_cell's_charge": {"+1": {"guest": -1.34, "atom_that_it_replaces": -1.67, "nearest_neighbours": [{"element": "Ga", "count": 4, "mean_charge": 1.7, "in_the_perfect_crystal": 1.67}]}}}, "second_code": {"method": "Our DFT code repeated the stable states in r²SCAN as single points on VASP's structures and spins, with its own PAW files and its own energies of the elements. It then searched each for a lower electronic state, with the spin free and the atoms held. The structures, the band edges, any change in a larger supercell and any hydrogen-like estimate are taken from the first calculation, so those aren't checked.", "formation_energy_from_the_elements_in_mid_gap": {"VASP_eV": -2.43, "dft_eV": -2.49, "difference_as_percent": -2.4}, "search_by_charge": {"+1": "It found no state more than 0.05 eV lower."}}}, "HSE06": {"method": {"name": "HSE06 supercell at one k-point, with the atoms relaxed from where r²SCAN left them after a search in PBEsol, and corrected for its size, with r²SCAN's changes of energy in a larger supercell of 140 atoms", "program": "Our DFT code, after the semilocal runs in VASP 6.6.1, with our own scripts for the search, the relaxations and the size correction", "known_error": "As it's run here, 19 levels of single donors were 0.10 eV from measured ones on average, or 32% of their mean depth. It gave no value for 1 more, which may be the harder ones. The tests of the method as it's run here weren't blind: the calculation, and our rules for which values count, were refined after results on those cases had been seen, though nothing was fitted to them. With an earlier build of VASP, no larger supercell and the atoms held, a blind test missed our pass mark on 20 donors, whose depths were 0.13 eV from measured ones on average (59% of the mean depth)."}, "values": {"host_band_gap_eV": 3.21, "stable_charges": [1, 0], "transition_levels": [{"charges": "+1/0", "rests_on": "a hydrogen-like model with r²SCAN's band mass", "above_valence_band_eV": 3.19, "below_conduction_band_eV": 0.03, "kind": "shallow donor"}]}}, "DD-RSH-CAM": {"method": {"name": "DD-RSH-CAM supercell at one k-point, with the atoms relaxed from where r²SCAN left them after a search in PBEsol, and corrected for its size, with r²SCAN's changes of energy in a larger supercell of 140 atoms", "program": "Our DFT code, after the semilocal runs in VASP 6.6.1, with our own scripts for the search, the relaxations and the size correction", "known_error": "As it's run here, 20 levels of single donors were 0.15 eV from measured ones on average, or 50% of their mean depth, and mostly too deep. The tests of the method as it's run here weren't blind: the calculation, and our rules for which values count, were refined after results on those cases had been seen, though nothing was fitted to them. With an earlier build of VASP, no larger supercell and the atoms held, a blind test missed our pass mark on 17 donors, whose depths were 0.19 eV from measured ones on average (79% of the mean depth)."}, "values": {"host_band_gap_eV": 3.63, "stable_charges": [1, 0], "transition_levels": [{"charges": "+1/0", "rests_on": "a hydrogen-like model with r²SCAN's band mass", "above_valence_band_eV": 3.61, "below_conduction_band_eV": 0.03, "kind": "shallow donor"}]}}}, "agreement": "The functionals r²SCAN, HSE06 and DD-RSH-CAM agree that this defect can turn positive (a donor level), and that it is stable at a charge of +1 and 0. A level counts here however deep it is, and needn't dope the crystal. The one level that can be compared is (+1/0): r²SCAN, HSE06 and DD-RSH-CAM make it shallow by the same hydrogen-like model, and differ by under 1% of the gap. These results aren't independent: the hybrids start from r²SCAN's structures and spins, or from each other's, and try no other charge, and r²SCAN takes HSE06's band edges.", "formation_energy_from_the_elements_in_mid_gap": {"about": "The guest comes from its element at 0 K, and any atom that it replaces returns to its own, so no compound limits their chemical potentials. The Fermi level is in the middle of HSE06's gap, and each method has its own lowest charge there. The elements have r²SCAN's structures and magnetic orders in each method, but for weak moments and moves worth under 0.05 eV, and any change that r²SCAN found in a larger supercell is added in each. Unless it's noted otherwise, the r²SCAN and rev-vdW-DF2 values are VASP's, shifted by our DFT code's difference from it on single points in r²SCAN. The HSE06 value comes from the same code and supercells as its levels, with no dispersion forces. The rev-vdW-DF2 value comes from single points in VASP on r²SCAN's structures and spins, at each charge within 0.5 eV of the lowest in r²SCAN. HSE06's and rev-vdW-DF2's formation energies haven't been checked against measurements.", "r²SCAN": {"program": "VASP, shifted towards our DFT code", "charge": 1, "energy_eV": -2.49}, "HSE06": {"program": "our DFT code", "charge": 1, "energy_eV": -2.46, "by_charge_with_fermi_level_at_valence_band_top_eV": {"+1": -4.07}}, "rev-vdW-DF2": {"program": "VASP, shifted towards our DFT code", "charge": 1, "energy_eV": -2.45}, "agreement": {"on_the_sign": "they agree", "spread_eV": 0.04, "spread_as_percent_of_the_mean_size": 2}}, "explaining_quantities": {"about": "These are for the first supercell, and the charges that came out stable, except those whose energy is only an estimate. Each functional relaxes from the last one's structure, and stops once it's predicted to gain under 8 meV more (16 in r²SCAN, after its first step), so distances may be a few hundredths of an Å off its own minimum, or still the last one's. One k-point can split bonds that should be equal, by as much as 6% for a soft centre in a narrow gap, and so a splitting of that size doesn't show a real distortion. A guest's move off its site may be false too. Orbitals are Kohn–Sham ones at the supercell's one k-point, which misses the band edges, and count from that functional's own valence-band top with no correction for the cell's charge, so they aren't transition levels. The nearest atoms needn't all be bonded.", "host_band_edges_on_r²SCAN's_structure_with_the_mean_potentials_aligned": {"r²SCAN": {"valence_band_top_eV": 0.0, "conduction_band_bottom_eV": 2.33}, "HSE06": {"valence_band_top_eV": -0.56, "conduction_band_bottom_eV": 2.65}}, "host_static_permittivity_in_r²SCAN_principal_values": [9.6, 9.6, 10.6], "r²SCAN": {"moments_and_shares": "within VASP's atomic spheres", "nearest_atoms_of_the_replaced_atom_Å": {"Ga": [1.95, 1.95, 1.95, 1.95]}, "by_charge": {"+1": {"no_atom_moved_in_this_functional": true, "nearest_atoms_Å": {"Ga": [2.02, 2.02, 2.02, 2.02]}, "guest_off_its_site_Å": 0.0, "largest_move_of_a_host_atom_Å": 0.07, "the_cell's_moment_μB": 0, "highest_filled_orbital": {"eV": -0.22, "percent_on_the_guest": 0}, "lowest_empty_orbital": {"eV": 3.11, "percent_on_the_guest": 3}}}}, "HSE06": {"moments_and_shares": "Hirshfeld's and Voronoi's, in our DFT code", "nearest_atoms_of_the_replaced_atom_Å": {"Ga": [1.95, 1.95, 1.95, 1.95]}, "by_charge": {"+1": {"nearest_atoms_Å": {"Ga": [2.03, 2.03, 2.03, 2.04]}, "guest_off_its_site_Å": 0.01, "largest_move_of_a_host_atom_Å": 0.09, "the_cell's_moment_μB": 0, "highest_filled_orbital": {"eV": -0.26, "percent_on_the_guest": 0}, "lowest_empty_orbital": {"eV": 4.02, "percent_on_the_guest": 5}}}}, "DD-RSH-CAM": {"moments_and_shares": "Hirshfeld's and Voronoi's, in our DFT code", "nearest_atoms_of_the_replaced_atom_Å": {"Ga": [1.95, 1.95, 1.95, 1.95]}, "by_charge": {"+1": {"nearest_atoms_Å": {"Ga": [2.02, 2.02, 2.02, 2.03]}, "guest_off_its_site_Å": 0.01, "largest_move_of_a_host_atom_Å": 0.09, "the_cell's_moment_μB": 0, "highest_filled_orbital": {"eV": -0.28, "percent_on_the_guest": 0}, "lowest_empty_orbital": {"eV": 4.54, "percent_on_the_guest": 4}}}}}, "structure": {"host": {"relaxed_in": "r²SCAN", "relaxed_by": "our DFT code", "cell": {"a": 3.184, "c": 5.184}, "sites": [["Ga", "2b", "1/3", "2/3", 0], ["N", "2b", "1/3", "2/3", 0.3768]], "starting_structure": "a calculated one from the Materials Project"}, "defect_in_r²SCAN": {"supercell_vectors_Å": [[9.552, 0.0, 0.0], [4.776, 8.272, 0.0], [0.0, 0.0, 10.369]], "the_16_nearest_atoms_from_the_guest_by_charge_Å": {"+1": [["Ga", 1.65, -0.95, 0.66], ["Ga", 0.0, 1.91, 0.66], ["Ga", -1.65, -0.95, 0.66], ["Ga", 0.0, 0.0, -2.02], ["N", -1.59, -0.92, -2.57], ["N", 1.6, -0.92, -2.57], ["N", 0.0, 1.84, -2.57], ["N", -1.58, -0.91, 2.59], ["N", 1.59, -0.91, 2.59], ["N", 0.0, 1.83, 2.59], ["N", 3.17, 0.01, 0.0], ["N", 1.59, 2.75, -0.01], ["N", 1.58, -2.76, -0.01], ["N", -3.18, 0.01, 0.0], ["N", -1.6, 2.75, 0.0], ["N", -1.58, -2.76, 0.0]]}}}, "notes": {"on all the methods": ["Charges from +1 to −1 were calculated, in a supercell of 72 atoms whose images lie 9.6 Å apart. There, at one mean-value k-point, away from Γ, VASP relaxed 16 defect structures with PBEsol, and then, with r²SCAN, the best at each charge that the defect held. A relaxation stops, often at its first step in the second functional, once it is predicted to gain under 4 meV more in the first or 8 meV in the second (16 after its first step), and that gain is counted. One that runs out of steps may have up to 50 meV left. The size correction (after Kumagai and Oba) uses a static permittivity of 9.6 to 10.6 by axis. Of the structures in PBEsol, 4 began from random distortions, at a charge of +1. Where PBEsol left other forms near the best there, the lowest few were relaxed in r²SCAN too. Last, one in PBEsol began from the best structure of a nearby charge. That stage found no clearly lower state that is counted.", "Only the nearest neighbours are listed, so longer bonds may be left out.", "Every value leaves out spin–orbit coupling, which in r²SCAN hardly changes the host's gap.", "The host was relaxed with its symmetry kept. On a coarser k-mesh that both codes took, VASP's gap with the supercell's PAW files differs from our DFT code's in HSE06 by −0.009 eV (−0.3%), and in DD-RSH-CAM by −0.003 eV (−0.1%).", "DD-RSH-CAM's share of exact exchange comes from the electronic permittivity in r²SCAN, and wasn't made self-consistent. Fitted to the screening in the random-phase approximation on r²SCAN's bands, its inverse range is 1.44 Å⁻¹.", "The search can still miss a lower structure. In 91 settled defects of a random sample, twelve further random starting structures at each charge that they held lowered the least energy at some Fermi level by over 0.1 eV in 11, in r²SCAN's first supercell. The median of those falls was 0.4 eV (17% of the gap), and the largest 1.9 eV. Counting unstable charges too, 27 of 424 states fell by over 0.1 eV. This record's values include no such further random structures.", "To scale any error here, 0.1 eV is 3.1% of this crystal's gap in HSE06. The tests and other runs of ours that the methods' notes cite mostly used earlier builds of the programs."], "on r²SCAN": ["Aligned by the mean electrostatic potential, HSE06's valence-band top lies 0.56 eV below r²SCAN's, and its conduction-band bottom 0.32 eV above r²SCAN's, whose gap is 2.33 eV with the supercell's settings. Unless it is said below, a deep level stays put while those edges move, so its depth changes by that edge's shift.", "With r²SCAN, VASP also relaxed the states that are stable or nearly so in a larger supercell, of 140 atoms whose images lie 12.2 Å apart, and corrected them likewise. That changed their energies by 0.00 eV at +1. The results include those changes, while the structures are the first cell's. Any other charge takes the change of the nearest one that was repeated. Counting from the valence-band top, the first cell alone gave (+1/0) shallow, about 0.026 eV from the conduction-band bottom by a hydrogen-like model.", "The level (+1/0) is shallow: no deeper state of its electron was found by a search that began in PBEsol, and a hydrogen-like model with a calculated band mass of 0.19 free-electron masses binds it by roughly 0.026 eV.", "At a charge of +1, it has 4 Ga at 2.02 Å, where N had 4 Ga at 1.95 Å.", "With the Fermi level at the valence-band top, the formation energy is 5.88 eV at a charge of −1. By these runs that charge is never stable, and in a larger cell the defect may not keep it.", "N₂ and O₂ are taken as no richer than at 1000 K and 1 bar, and all else is at 0 K. With the Fermi level less than 1.86 eV above the valence-band top its energy is below zero, so it would form until it had pushed the Fermi level back.", "HSE06 often makes so wide a gap too narrow, by a few tenths of an eV or, in the widest, by over 2 eV, so levels may lie further from one edge or both than is given, and one just inside the true gap may be missed. The edges' error also passes into the formation energies of charged states, and of those with a shallow or localised carrier.", "The chemical potentials rest on energies at 0 K in r²SCAN, by our DFT code, of the elements, the host and any competing phases, each relaxed within its symmetry and searched for lower magnetic states in small cells. Those phases were picked from lists of known and predicted crystals by earlier calculations and learned potentials' estimates, so one may have been missed. Unmeasured cells that seem to be only the host with a little of the guest weren't counted.", "The formation energy depends only on the difference between the two chemical potentials, and other pairs may give the same.", "The potentials depend on a compound of which our lists have no measured structure. If it isn't really so stable, the defect would usually cost less."], "on HSE06": ["Our DFT code then relaxed the perfect cell and three of the defect's structures in HSE06, on the same lattice. The perfect cell's atoms hardly moved. The valence-band top and the gap of 3.21 eV are HSE06's by our DFT code for the crystal's own cell, whose atoms were relaxed likewise, but on a k-mesh and with its symmetry kept. That hardly changed the gap.", "At each structure's end our DFT code searched for a lower electronic state, with the net spin free. The atoms were held in that search, so it can miss a state that is lower only once they have moved. For the states that count it found none more than 0.03 eV lower.", "With r²SCAN, VASP also relaxed the states that are stable or nearly so in a larger supercell, of 140 atoms whose images lie 12.2 Å apart, and corrected them likewise. That changed their energies by 0.00 eV at +1. HSE06 wasn't run in that cell, and its energies at those charges are given the same changes. Any other charge takes the change of the nearest one that was repeated.", "As the Fermi level rises through the gap, the defect's charge goes from +1 to 0. (+1/0) is shallow: no deeper state of its electron was found, and a hydrogen-like model with a calculated band mass of 0.19 free-electron masses binds it by roughly 0.026 eV. No negative state was found to be stable in the gap.", "Counting from the valence-band top, the study from r²SCAN's energies, in the same gap, has (+1/0) shallow, about 0.026 eV from the conduction-band bottom by a hydrogen-like model.", "At a charge of +1, it has 4 Ga at 2.03 Å, where N had 4 Ga at 1.95 Å.", "The defect's own relaxation in HSE06 gained 0.01 eV at +1, 0.00 eV at 0 and 0.03 eV at −1.", "A shallow level's depth isn't the hybrid's own, since the model takes the mass and permittivity that the study in r²SCAN used. HSE06 often makes so wide a gap too narrow, by a few tenths of an eV or, in the widest, by over 2 eV, so levels may lie further from one edge or both than is given, and one just inside the true gap may be missed."], "on DD-RSH-CAM": ["Our DFT code then relaxed the perfect cell and three of the defect's structures in DD-RSH-CAM, on the same lattice. The perfect cell's atoms hardly moved. The valence-band top and the gap of 3.63 eV are DD-RSH-CAM's by our DFT code for the crystal's own cell, whose atoms were relaxed likewise, but on a k-mesh and with its symmetry kept. That hardly changed the gap. DD-RSH-CAM's share of exact exchange falls from 100% at short range to 18% at long range, which is the inverse of the crystal's electronic permittivity, and is half way between at 0.3 Å.", "At each structure's end our DFT code searched for a lower electronic state, with the net spin free. The atoms were held in that search, so it can miss a state that is lower only once they have moved. For the states that count it found none more than 0.03 eV lower.", "With r²SCAN, VASP also relaxed the states that are stable or nearly so in a larger supercell, of 140 atoms whose images lie 12.2 Å apart, and corrected them likewise. That changed their energies by 0.00 eV at +1. DD-RSH-CAM wasn't run in that cell, and its energies at those charges are given the same changes. Any other charge takes the change of the nearest one that was repeated.", "As the Fermi level rises through the gap, the defect's charge goes from +1 to 0. (+1/0) is shallow: no deeper state of its electron was found, and a hydrogen-like model with a calculated band mass of 0.19 free-electron masses binds it by roughly 0.026 eV. No negative state was found to be stable in the gap.", "Counting from the valence-band top, the study from r²SCAN's energies, in HSE06's gap of 3.2 eV, has (+1/0) shallow, about 0.026 eV from the conduction-band bottom by a hydrogen-like model.", "At a charge of +1, it has 4 Ga at 2.02 Å, where N had 4 Ga at 1.95 Å.", "The defect's own relaxation in DD-RSH-CAM gained 0.01 eV at +1, 0.00 eV at 0 and 0.02 eV at −1.", "A shallow level's depth isn't the hybrid's own, since the model takes the mass and permittivity that the study in r²SCAN used."]}, "run_times": ["HSE06 single point, with a search for lower states, in our DFT code (72 atoms): 219 s on 8 vCPUs (AMD EPYC).", "HSE06 relaxation, with a search for lower states, in our DFT code (72 atoms): 105 s on 8 vCPUs (AMD EPYC).", "HSE06 band edges of the host in our DFT code, 2 runs (4 atoms): 6 to 22 s each on 16 vCPUs (AMD EPYC, Intel Xeon).", "HSE06 relaxation of the host's own cell in our DFT code (4 atoms): 14 s on 8 vCPUs (Intel Xeon).", "HSE06 relaxation, with a search for lower states, in our DFT code, 3 runs (72 atoms): 15 to 20 s each on one H100.", "DD-RSH-CAM single point, with a search for lower states, in our DFT code (72 atoms): 351 s on 8 vCPUs (AMD EPYC).", "DD-RSH-CAM relaxation, with a search for lower states, in our DFT code (72 atoms): 162 s on 8 vCPUs (AMD EPYC).", "DD-RSH-CAM band edges of the host in our DFT code, 2 runs (4 atoms): 8 to 29 s each on 16 vCPUs (AMD EPYC, Intel Xeon).", "DD-RSH-CAM relaxation of the host's own cell in our DFT code (4 atoms): 15 s on 8 vCPUs (AMD EPYC).", "DD-RSH-CAM relaxation, with a search for lower states, in our DFT code (72 atoms): 34 s on one H200.", "DD-RSH-CAM relaxation, with a search for lower states, in our DFT code, 2 runs (72 atoms): 21 to 28 s each on one H100.", "HSE06 single point of a reference in our DFT code, 2 runs (2 atoms): 6 to 10 s each on 8 vCPUs (AMD EPYC).", "r²SCAN single point, with a search for lower states, in our DFT code, 2 runs (72 atoms): 42 to 43 s each on 8 vCPUs (AMD EPYC).", "r²SCAN single point of a reference in our DFT code, 2 runs (2 atoms): 3 to 9 s each on 8 vCPUs (AMD EPYC)."]}